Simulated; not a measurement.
{"formula": "Ca2GaRuO6", "space_group": "P2_1/c", "property": "magnetic ground state among collinear orders", "method": {"name": "r²SCAN", "program": "dft", "known_error": "On insulators without a U in our tests, it told rightly whether a magnet has a net moment or is an antiferromagnet in 124 of 135, missed measured ordered moments by 0.4 μB on average, and gave an order to 9 of 22 that really have none. Its competing phases and elements may have used one too. Put on one zero, their energies agreed within 0.13 meV per atom in nine of ten, but about one magnetic run in fifty ended in another state."}, "notes": ["The moments are spins alone, and a site's is that within a sphere whose radius is about 0.4 of its atom's shortest bond. That holds only a third to three quarters of a 4d or 5d ion's spin.", "A label such as O1 counts that element's sites, in the structure's order."], "caution": "Some of these results are doubtful; see the notes after them.", "structure": {"cell": {"a": 5.35, "b": 5.465, "c": 9.299, "beta": 125.12}, "sites": [["Ca", "4e", 0.2605, 0.0502, 0.7491], ["Ga", "2a", 0, 0, 0], ["Ru", "2d", 0.5, 0, 0.5], ["O", "4e", 0.1662, 0.0219, 0.2511], ["O", "4e", 0.2498, 0.7047, 0.0436], ["O", "4e", 0.3425, 0.2083, 0.0447]], "relaxed_in": "r²SCAN", "starting_structure": "a calculated one from the Alexandria database"}, "values": {"magnetic_order": "antiferromagnetic", "kind_of_order_is_decided_in_this_method": true, "net_moment_μB_per_formula_unit": 0.0, "site_moments_μB": {"Ru": [1.55, -1.55], "O1": [0.12, -0.12], "O2": [0.12, -0.12], "O3": [0.11, -0.11]}, "list_of_orders": [{"order": "the ground state's order (spins opposed in all of the Ru–Ru pairs at 5.35 Å, half at 5.39 Å and all at 5.46 Å)", "energy_meV_per_magnetic_atom": -23}, {"order": "spins opposed in none of the Ru–Ru pairs at 5.35 Å, all at 5.39 Å and none at 5.46 Å", "energy_meV_per_magnetic_atom": -23}, {"order": "spins opposed in none of the Ru–Ru pairs at 5.35 Å, half at 5.39 Å and all at 5.46 Å", "energy_meV_per_magnetic_atom": -20}, {"order": "spins opposed in all of the Ru–Ru pairs at 5.35 Å, half at 5.39 Å and none at 5.46 Å", "energy_meV_per_magnetic_atom": -16.2}, {"order": "parallel spins", "energy_meV_per_magnetic_atom": 0}]}, "ground_state": {"method": "r²SCAN", "program": "dft", "energy_above_hull_meV_per_atom": 0}, "notes_on_the_results": {"notes": ["By their coarse meshes of k-points, the list's energies can be several meV off.", "Spins are opposed in all of the Ru–Ru pairs at 5.35 Å and in half at 5.39 Å. The spins form alternating (1 1 −1) layers, 3.8 Å apart.", "This is the lowest state found from nine collinear starts. The list's distances and energies, per Ru, are from rougher runs with fewer k-points, on the structure relaxed from parallel spins. With the full k-points, and relaxed only where that promised a gain, this state lies 23 meV per Ru below parallel spins. Relaxing this order promised next to no gain, so its structure is the one to which the parallel start relaxed. The list leaves out further states, from −12.3 up.", "Without a U, the gap in r²SCAN of a compound with moments on an open d shell can be several times too narrow.", "The ground state leaves out spin–orbit coupling, which is strong on Ru, and can change or remove the moments, and with them the order and any gap."]}}